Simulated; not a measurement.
{"formula": "NaFeP2O8", "space_group": "P-1", "property": "magnetic ground state among collinear orders", "method": {"name": "r²SCAN+U (U = 2.5 eV on Fe)", "program": "dft", "known_error": "On oxides and halides with a U in our tests, it told rightly whether a magnet has a net moment or is an antiferromagnet in 158 of 184, missed measured ordered moments by 0.3 μB on average, and gave an order to 10 of 11 that really have none. Its competing phases and elements may have used any of our builds. Put on one zero, their energies agreed within 0.13 meV per atom in nine of ten, but about one magnetic run in fifty ended in another state."}, "notes": ["The moments are spins alone, and a site's is that within a sphere whose radius is about 0.4 of its atom's shortest bond.", "A label such as O3 counts that element's sites, in the structure's order.", "In our tests on oxides, the gap in r²SCAN with a U missed measured ones by 0.5 eV on average, and was about as often too wide as too narrow."], "caution": "Some of these results are doubtful; see the notes after them.", "structure": {"cell": {"a": 4.955, "b": 5.173, "c": 6.457, "alpha": 90.28, "beta": 97.99, "gamma": 117.9}, "sites": [["Na", "1a", 0, 0, 0], ["Fe", "1b", 0, 0, 0.5], ["P", "2i", 0.3086, 0.6244, 0.2665], ["O", "2i", 0.1671, 0.7599, 0.3911], ["O", "2i", 0.1679, 0.6074, 0.0148], ["O", "2i", 0.23, 0.3115, 0.3114], ["O", "2i", 0.3527, 0.1801, 0.7457]], "relaxed_in": "r²SCAN+U (U = 2.5 eV on Fe)", "starting_structure": "a guess, made by putting other elements into a known structure and scaling its cell"}, "values": {"magnetic_order": "antiferromagnetic", "kind_of_order_is_decided_in_this_method": true, "net_moment_μB_per_formula_unit": 0.0, "site_moments_μB": {"Fe": [4.07, -4.07], "O3": [0.06, -0.06], "O1": [0.07, -0.07], "O4": [0.06, -0.06]}, "list_of_orders": [{"order": "the ground state's order (spins opposed in none of the Fe–Fe pairs at 4.95 Å, all at 5.17 Å and none at 6.46 Å)", "energy_meV_per_magnetic_atom": -6.2}, {"order": "spins opposed in none of the Fe–Fe pairs at 4.95 Å, all at 5.17 Å and all at 6.46 Å", "energy_meV_per_magnetic_atom": -5.4}, {"order": "spins opposed in all of the Fe–Fe pairs at 4.95 Å, all at 5.17 Å and none at 6.46 Å", "energy_meV_per_magnetic_atom": -4.4}, {"order": "spins opposed in all of the Fe–Fe pairs at 4.95 Å, none at 5.17 Å and none at 6.46 Å", "energy_meV_per_magnetic_atom": -3.1}, {"order": "parallel spins", "energy_meV_per_magnetic_atom": 0}]}, "ground_state": {"method": "r²SCAN+U", "program": "dft", "energy_above_hull_meV_per_atom": 106}, "notes_on_the_results": {"notes": ["By their coarse meshes of k-points, the list's energies can be several meV off.", "The crystal's relaxation began in space group P-3 with 12 atoms in the primitive cell, and didn't keep that symmetry.", "Spins are parallel out to 4.95 Å, and opposed in all of the Fe–Fe pairs at 5.17 Å and in all at 5.23 Å. The spins form alternating (010) layers, 4.6 Å apart.", "This is the lowest state found from 22 collinear starts. The list's distances and energies, per Fe, are from rougher runs with fewer k-points, on one structure close to the final one. With the two compared states relaxed and with the full k-points, this state lies 6.1 meV per Fe below parallel spins. The list leaves out further states, from −0.9 up.", "Parallel spins gain 1372 meV per Fe on leaving the crystal's symmetry, under which the electrons share a degenerate level's orbitals equally. That comes from filling some of those orbitals rather than others, together with the distortion, and mostly from the filling if the atoms hardly move. The comparison of the orders allows for it."]}}